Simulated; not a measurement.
{"formula": "La2NiPt3Zn4", "space_group": "P-4m2", "property": "electric field gradients and quadrupole couplings", "method": {"name": "r²SCAN", "program": "our DFT code", "known_error": "These runs use's own PAW data, which differ from the ground state's."}, "notes": ["The gradients are for atoms at rest. Vzz is the tensor's principal value of largest size. A coupling is the size of eQVzz/h, for the isotope's tabulated quadrupole moment Q (Stone, IAEA, INDC(NDS)-0833, 2021). A site's number counts its element's sites in the structure's order.", "Spin–orbit coupling is left out, which can move the gradients at and beside Pt. In our tests it moved some heavy elements' by next to nothing, and Bi's in Bi₂Se₃ by over half.", "At La, Ni, Zn1, Zn2 and Zn3, a coarser mesh of k-points may change the gradient by up to a quarter, or by 0.04 × 10²¹ V/m² where it is small."], "caution": "Some of these results are doubtful; see the notes after them.", "structure": {"cell": {"a": 4.158, "c": 10.838}, "sites": [["La", "2g", 0, 0.5, 0.2426], ["Ni", "1a", 0, 0, 0], ["Pt", "1b", 0.5, 0.5, 0], ["Pt", "2g", 0, 0.5, 0.6416], ["Zn", "1c", 0.5, 0.5, 0.5], ["Zn", "1d", 0, 0, 0.5], ["Zn", "2g", 0, 0.5, 0.8765]], "relaxed_in": "r²SCAN", "starting_structure": "a calculated one from the Alexandria database"}, "values": {"sites": {"La": {"Vzz_1e21_V_per_m2": 3.06, "asymmetry": 0.62, "isotope": "139La", "quadrupole_coupling_size_MHz": 15.2, "highest_NQR_line_MHz": 3.13}, "Ni": {"Vzz_1e21_V_per_m2": 1.0, "asymmetry": 0.0, "isotope": "61Ni", "quadrupole_coupling_size_MHz": 3.93, "highest_NQR_line_MHz": 1.96}, "Pt1": {"Vzz_1e21_V_per_m2": 12.5, "asymmetry": 0.0, "Vzz_axis": "along c"}, "Pt2": {"Vzz_1e21_V_per_m2": -18.0, "asymmetry": 0.06, "Vzz_axis": "along c (towards a neighbouring Zn)"}, "Zn1": {"Vzz_1e21_V_per_m2": -0.78, "asymmetry": 0.0, "isotope": "67Zn", "quadrupole_coupling_size_MHz": 2.3, "highest_NQR_line_MHz": 0.69}, "Zn2": {"Vzz_1e21_V_per_m2": -0.53, "asymmetry": 0.0, "isotope": "67Zn", "quadrupole_coupling_size_MHz": 1.57, "highest_NQR_line_MHz": 0.472}, "Zn3": {"Vzz_1e21_V_per_m2": -4.47, "asymmetry": 0.89, "isotope": "67Zn", "quadrupole_coupling_size_MHz": 13.2, "highest_NQR_line_MHz": 3.55}}}, "ground_state": {"method": "r²SCAN", "program": "our DFT code", "energy_above_hull_meV_per_atom": 55, "magnetic_order": "none"}, "notes_on_the_results": {"notes": ["By Löwdin's projections in our DFT code, Pt1's d orbitals hold 9.22 electrons, and dxy + dx²−y² − (dxz + dyz)/2 − dz² is −0.01, with z along the axis of Vzz; Pt2's d orbitals hold 9.25 electrons, and dxy + dx²−y² − (dxz + dyz)/2 − dz² is −0.02, with z along the axis of Vzz. These counts move charge from anions to cations, so they compare only between sites with like neighbours, and to about 0.03 electron. A positive imbalance makes Vzz more positive, but uneven p orbitals, which aren't counted, often outweigh it.", "The gradient at Pt1 and Pt2 is what is left of large parts that cancel.", "The gradient at Ni is less sure than the known error says. In our repeats of gradients over 0.3 × 10²¹ V/m² that passed our other checks, our DFT code's and VASP's sizes differed by over a quarter at 17 of 48 sites of Ni, against 4% of the sites of most other elements.", "We haven't compared a gradient at Pt1 and Pt2 with measurement, so the known error doesn't cover it.", "Where the asymmetry is near 1, Vzz's sign and axis say little."]}, "run_times": {"this_property": ["Our DFT code, r²SCAN single point with electric field gradients (10 atoms, 2,250 k-points): 2.8 min on 4 vCPUs (Intel Xeon).", "Our DFT code, r²SCAN single point with electric field gradients on a coarser k-mesh as a check (10 atoms, 968 k-points): 50 s on 4 vCPUs (Intel Xeon).", "Our DFT code, r²SCAN single point (10 atoms, 486 k-points): 60 s on 4 vCPUs (Intel Xeon).", "Together these used 18 vCPU-minutes."]}}